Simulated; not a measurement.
{"formula": "ZrNi12", "space_group": "I4/mmm", "property": "plasma frequency and Fermi velocity", "method": {"name": "r²SCAN", "program": "The DFT code and BoltzTraP2 26.3.1", "known_error": "In our tests on 28 metals, its plasma frequencies missed the measured ones by 13% in the median and were mostly too high, most of all in the magnets Fe and FeSn, at 1.7 and 2.6 times the measured."}, "notes": ["BoltzTraP2 interpolated the bands from 2376 irreducible k-points. The sums over the Fermi surface are at 300 K, without spin–orbit coupling. The plasma frequency is Drude's, unscreened. All electrons are taken to have one mean free path λ, which isn't calculated. Correlations that make electrons heavier are left out.", "These are the figures of the magnetic order that is given, and can change much with that order.", "The remaining notes are on the crystal's structure and ground state.", "r²SCAN can give a metal moments that are too large, or that the real one lacks, and can choose the wrong order."], "structure": {"cell": {"a": 8.02, "c": 4.63}, "sites": [["Zr", "2a", 0, 0, 0], ["Ni", "8f", 0.25, 0.25, 0.25], ["Ni", "8i", 0.3523, 0, 0], ["Ni", "8j", 0.283, 0.5, 0]], "relaxed_in": "r²SCAN", "starting_structure": "a calculated one from the Alexandria database"}, "values": {"plasma_frequency_eV": 3.77, "rms_fermi_velocity_1e5_m_per_s": 2.29, "resistivity_times_mean_free_path_1e-16_ohm_m2": 10.2, "lowest_plasma_frequency_eV": 3.56, "highest_plasma_frequency_eV": 4.15, "resistivity_times_mean_free_path_along_best_axis_1e-16_ohm_m2": 8.34, "resistivity_times_mean_free_path_along_worst_axis_1e-16_ohm_m2": 11.5, "spin_polarisation_of_current_percent": 34}, "ground_state": {"method": "r²SCAN", "program": "dft", "energy_above_hull_meV_per_atom": 62, "magnetic_order": "ferromagnetic"}, "notes_on_the_results": {"notes": ["The plasma frequency is 3.56 eV in the ab plane and 4.15 along c, with a root mean square of 3.77.", "The resistivity times λ is 11.5 × 10⁻¹⁶ Ω m² in the ab plane and 8.34 along c, with a harmonic mean of 10.2.", "The mean plasma frequency is 3.09 eV for the majority spin and 2.16 eV for the minority spin, which add in squares. In these sums the two spins have 0.18 and 1.00 states per eV and atom, with root-mean-square velocities of 4.75 and 1.43 × 10⁵ m/s. With one relaxation time, the current's spin polarisation is 34%, in favour of the majority spin."]}, "run_times": {"this_property": ["r²SCAN single point with band energies, 19 runs (13 atoms, 648 k-points, spin-polarised): from 22 s (bands at 138 k-points) to 1.7 min (bands at 279 k-points) on 16 vCPUs, summing to 13 min.", "BoltzTraP2, band interpolation and Boltzmann transport, 5 runs (13 atoms): from 8 s (24 bands, 60 irreducible k-points) to 49 s (25 bands, 2,376 irreducible k-points) on 4 vCPUs (Intel Xeon), summing to 91 s.", "Together these used 3.5 vCPU-hours."]}}